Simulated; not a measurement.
{"formula": "HfTiCu2", "space_group": "Pmmn", "property": "orbital make-up of the electronic states", "method": {"name": "r²SCAN, with Löwdin's projections of the states", "program": "our DFT code", "known_error": "In our tests on 61 crystals, our DFT code and VASP agreed within 0.05 eV on a centre and 1 point on a share nine times in ten, but another choice of orbitals often changes a share by 10 to 60% of itself, and typically moves a centre by 0.1 eV, or by 0.3 for an early metal's d and 0.7 for a metal's p."}, "notes": ["Our DFT code projects the states on free atoms' orbitals, made orthogonal by Löwdin's method, and our own script averages over energy, so counts and shares are approximate.", "A shell's centre is the mean energy of the middle 80% of its filled states, over all its element's atoms, and its marks are the means around their 10% and 90% points. Its count includes its share of the bonds, so a formally empty shell has one too.", "Energies are from the Fermi level, and states are counted down to −12 eV, or −17 for Hf 5d and Ti 3d. A shell may have gaps between its marks, so its centre is a mean and needn't be a level. Weight in a distant band can pull a mark far out, and the centre too.", "Densities of states are of both spins, and are converged to about 5%, except beside narrow peaks and in dips. Those at the Fermi level are averaged over about 0.1 eV, so beside a steep edge they take in its tail.", "The rest of the states lies in shells that aren't named, such as most elements' outer s, or in no orbital, as between the atoms. Most metals' empty p shells aren't projected on, so their neighbours' counts and shares take in part of that weight.", "These states are calculated without spin–orbit coupling, which would split Hf 5d.", "The remaining notes are on the crystal's structure and ground state.", "r²SCAN can give a metal moments that are too large, or that the real one lacks, and can choose the wrong order."], "values": {"filled_shells": {"Hf 5d": {"electrons_per_atom": 3.3, "centre_eV": -2.2, "lower_mark_eV": -4.7, "upper_mark_eV": -0.3}, "Ti 3d": {"electrons_per_atom": 3.0, "centre_eV": -1.49, "lower_mark_eV": -4.3, "upper_mark_eV": -0.2}, "Cu 3d": {"electrons_per_atom": 9.6, "centre_eV": -3.49, "lower_mark_eV": -4.2, "upper_mark_eV": -2.6}}, "states_at_the_fermi_level_per_eV_per_atom": 0.54, "mean_states_per_eV_per_atom_in_ranges_from_the_fermi_level": {"−1.5 to 0 eV": 0.83, "−0.3 to 0 eV": 0.85, "0 to 0.3 eV": 0.46, "0 to 1.5 eV": 0.69}, "shares_at_the_fermi_level_percent": {"Hf 5d": 36, "Ti 3d": 33, "Cu 3d": 9, "the rest": 22}, "states_at_the_fermi_level_per_eV_per_atom_of_its_element": {"Hf 5d": 0.78, "Ti 3d": 0.7, "Cu 3d": 0.099}}, "structure": {"origin_choice": 2, "cell": {"a": 4.413, "b": 6.008, "c": 4.681}, "sites": [["Hf", "2a", 0.25, 0.25, 0.2099], ["Ti", "2b", 0.25, 0.75, 0.2247], ["Cu", "4e", 0.25, 0.0044, 0.6859]], "relaxed_in": "r²SCAN", "starting_structure": "a calculated one from the Alexandria database"}, "ground_state": {"method": "r²SCAN", "program": "our DFT code", "energy_above_hull_meV_per_atom": 55, "magnetic_order": "ferromagnetic"}, "notes_on_the_results": {"notes": ["Within 1.5 eV of the Fermi level the density of states, per eV and atom and averaged over about 0.1 eV, is highest (1.17) at +0.75 eV. It stays above half of that from +0.43 to +1.03 eV. Within 1.5 eV of the Fermi level it is lowest (0.46) at +0.15 eV."]}, "run_times": {"this_property": ["Our DFT code, r²SCAN single point with density of states (8 atoms, 384 k-points, 2,310-point k-mesh for the density of states, spin-polarised): 82 s on 16 vCPUs (Intel Xeon)."]}}